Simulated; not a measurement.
{"formula": "SrS", "space_group": "Fm-3m", "property": "an insulator's gap by self-consistent GW, the same whatever the starting functional", "method": {"name": "QSGW, starting from the crystal as relaxed in r²SCAN+rVV10", "program": "VASP 6.6.1; our DFT code", "as_run": ["QSGW, by VASP on top of our DFT code's G₀W₀, on the structure that r²SCAN+rVV10 relaxed in our DFT code, without spin–orbit coupling or phonons. Starting from HSE06, the levels and orbitals are iterated in both G and the screening."], "by_quantity": ["band gap, least direct gap: QSGW"], "in_general": "Quasiparticle self-consistent GW iterates the levels and orbitals until they reproduce themselves, so it doesn't depend on the starting functional. Its screening lacks the attraction between electrons and holes and is too weak, so its gaps were 0.55 eV wider than measured ones on average over 154 crystals (Großmann and colleagues, 2025). Spin–orbit coupling and phonons, which both narrow gaps, are left out. Our DFT code calculates the first step and VASP the further cycles. Our own scripts extrapolate the first step in plane waves and k-points, add the cycles' change, corrected for their coarse mesh, and interpolate onto denser bands."}, "notes": ["QSGW, by VASP on top of our DFT code's G₀W₀, on the structure that r²SCAN+rVV10 relaxed in our DFT code, without spin–orbit coupling or phonons. Starting from HSE06, the levels and orbitals are iterated in both G and the screening."], "values": {"band_gap_by_QSGW_in_eV": 5.06, "least_direct_gap_by_QSGW_in_eV": 5.63}, "structure": {"cell": {"a": 6.017}, "sites": [["Sr", "4a", 0, 0, 0], ["S", "4b", 0.5, 0.5, 0.5]], "relaxed_in": "r²SCAN+rVV10", "starting_structure": "a measured one from the Crystallography Open Database"}, "notes_on_the_results": {"notes": ["Band gap by QSGW: 5.06 eV, indirect, from Γ to X. The least direct gap is 5.63 eV, at X.", "Between the two edge states HSE06 gives a gap of 3.44 eV, one step of GW from it gives 4.56 and QSGW gives 5.06."], "on_the_method": {"caveats": ["The numerical error is about ±0.09 eV, its largest part from the first step's extrapolations."], "uncertainty_of_the_calculation": {"band gap": "0.09 eV"}}}, "run_times": {"this_calculation": ["Our DFT code, G₀W₀@HSE06 quasiparticle energies with their ground state, 2 runs (2 atoms, 132 bands, 100 eV screening cutoff): 15 s (4×4×4 k-mesh) and 35 s (128 k-points) on 4 vCPUs (Intel Xeon).", "Our DFT code, G₀W₀@r²SCAN quasiparticle energies with their ground state, 4 runs (2 atoms, 2×2×2 k-mesh): from 2 s (132 bands, 100 eV screening cutoff) to 3.3 min (1,825 bands, 600 eV screening cutoff) on 4 vCPUs (Intel Xeon), summing to 4.8 min."]}}